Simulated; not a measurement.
{"formula": "InGa3O6", "space_group": "P-1", "property": "point defect", "of": {"defect": "interstitial H"}, "method": {"name": "HSE06 supercell at one k-point, with the atoms held where r²SCAN left them after a search in PBEsol, and corrected for its size", "program": "VASP 6.6.1, with our DFT code for the band gap and the permittivities, and pydefect 0.10.1 for the correction", "known_error": "Hydrogen's levels were 0.09 eV from measured ones on average in eight semiconductors, though in wide gaps it came out deep where a shallow state is also seen."}, "notes": ["Charges from +1 to −1 were calculated, in a supercell of 80 atoms whose images lie 9.7 Å apart. There, at one mean-value k-point, away from Γ, VASP relaxed eleven defect structures with PBEsol, and then, with r²SCAN, the best at each charge that the defect held. A relaxation stops, often at its first step in the second functional, once it is predicted to gain under 4 meV more in the first or 8 meV in the second, and that gain is counted. One that runs out of steps may have up to 50 meV left. The size correction (after Kumagai and Oba) uses a static permittivity of 9.4 to 12.1 by axis.", "Only its likeliest places were calculated, so a lower one may have been missed. Only the nearest neighbours are listed, so longer bonds may be left out.", "The remaining notes are on the crystal's structure and ground state.", "The gap in r²SCAN is typically 20 to 30% too narrow, by our tests."], "caution": "Some of these results are doubtful; see the notes after them.", "values": {"host_band_gap_eV": 3.76, "stable_charges": [1, 0], "transition_levels": [{"charges": "+1/0", "above_valence_band_eV": 3.73, "below_conduction_band_eV": 0.03, "kind": "shallow donor"}]}, "structure": {"cell": {"a": 6.289, "b": 6.498, "c": 6.677, "alpha": 72, "beta": 61.95, "gamma": 75.79}, "sites": [["In", "2i", 0.0768, 0.3118, 0.195], ["Ga", "2i", 0.1081, 0.1729, 0.7089], ["Ga", "2i", 0.4052, 0.8117, 0.2941], ["Ga", "2i", 0.4222, 0.6883, 0.8169], ["O", "2i", 0.0628, 0.6664, 0.0614], ["O", "2i", 0.1295, 0.9665, 0.2635], ["O", "2i", 0.2392, 0.3233, 0.4042], ["O", "2i", 0.3013, 0.6778, 0.6035], ["O", "2i", 0.3683, 0.0101, 0.7688], ["O", "2i", 0.4555, 0.3527, 0.9321]], "relaxed_in": "r²SCAN", "starting_structure": "an ordered model of a disordered alloy, made by putting other elements into a structure from the Materials Project or the Crystallography Open Database and relaxing it with the learned potential PET-OMat"}, "ground_state": {"method": "r²SCAN", "program": "our DFT code", "energy_above_hull_meV_per_atom": 12, "magnetic_order": "none"}, "notes_on_the_results": {"notes": ["VASP then ran HSE06 on two of the defect's structures and on the perfect cell, with the atoms held. Those are the states that were stable in r²SCAN or might become so, and the hybrid hasn't tested any other charge. The valence-band top is the perfect cell's highest level, moved by r²SCAN's step from its k-point to the true top, and the gap of 3.8 eV is HSE06's by our DFT code.", "As the Fermi level rises through the gap, the defect's charge goes from +1 to 0. (+1/0) is shallow: no deeper state of its electron was found, and a hydrogen-like model with a calculated band mass of 0.25 free-electron masses binds it by roughly 0.03 eV. No negative state was found to be stable in the gap.", "Counting from the valence-band top, the study from r²SCAN's energies, in the same gap, has (+1/0) shallow, about 0.03 eV from the conduction-band bottom by a hydrogen-like model.", "At a charge of +1, it has 1 O at 0.98 Å.", "In HSE06 some of the charge is in a band at a charge of 0, so that state is left out.", "These further numbers aren't settled. A state at a charge of 0 isn't counted, since some of the charge is in a band. If it is counted, then by HSE06's own states, at +1 and 0, (+1/0) lies 0.80 eV inside the conduction band. The energy of so spread an electron depends on the cell. At its one k-point, the perfect crystal's lowest empty level lies 0.97 eV above the conduction-band bottom, and the electron gains up to 0.14 eV by exchange with itself.", "A shallow level's depth isn't the hybrid's own, since the model takes its mass and permittivity from the study in r²SCAN. HSE06 often makes so wide a gap too narrow, by a few tenths of an eV or, in the widest, by over 2 eV, so levels may lie further from one edge or both than is given, and one just inside the true gap may be missed."]}, "run_times": {"this_property": ["Our DFT code, r²SCAN single point (20 atoms, 48 k-points): 10 s on 4 vCPUs (AMD EPYC).", "Our DFT code, HSE06 single point with band energies (20 atoms, 48 k-points, bands at 3 k-points): 2.9 min on 16 vCPUs (AMD EPYC).", "Our DFT code, r²SCAN single point with band energies (20 atoms, 100 k-points, bands at 4 k-points): 9 s on 16 vCPUs (AMD EPYC).", "Our DFT code, r²SCAN DFPT Γ-point phonons, permittivity and Born charges with their ground state (20 atoms, 80 k-points, 80-point k-mesh for the density and further k-points of its own for the field's response): 2.5 min on 16 vCPUs (AMD EPYC).", "pydefect, finite-size charge corrections, 12 runs: 2 to 3 s each on 4 vCPUs (AMD EPYC), summing to 32 s.", "Its runs, timed or not, include those on the perfect crystal, and the semilocal search for the defect's structures."]}}